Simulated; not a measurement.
{"formula": "YCo2Ga2", "space_group": "P4/nmm", "property": "optical response and colour of a metal", "method": {"name": "r²SCAN", "program": "dft", "known_error": "In our tests on 21 metals, its reflectance near 633 nm missed the measured one by 4 percentage points in the median, but by 19 to 28 in copper, TiN and AuAl₂, and in an earlier test by 38 in VN."}, "notes": ["The spectrum is that of independent particles, without local fields or spin–orbit coupling. The free electrons' damping isn't calculated, but taken as 0.1 eV. The transitions between bands are smeared by 0.1 eV, and their lifetimes, which would smooth peaks and dips, are left out.", "A reflectance is a flat surface's at normal incidence, and the colour is that of its mirror reflection in daylight. They and ε are means over polarisations. The film is free-standing and has that mean ε, and the sunlight is AM1.5G. The sphere is far smaller than the wavelength, and a value for a range is a mean over photon energy.", "These are the figures of the magnetic order that is given, and can change much with that order. The plasma energy and colour can be far off if the moments are false.", "The lowest plasmon is taken as the first energy at which ε₁ rises through zero with an ε₂ under 2, or under 5 if that zero is sharp. The strongest peak of energy loss can lie far higher. Over 8 eV ε₁ often grazes zero, so the plasmon can be many eV wide, and another zero could have counted. Its energy hasn't been tested against measurement.", "The remaining notes are on the crystal's structure and ground state.", "r²SCAN puts the magnetic metals Cr, Fe and Co too low in energy beside many of their compounds, so one that has been made can seem unstable, most of all where that element is among its competing phases.", "r²SCAN can give a metal moments that are too large, or that the real one lacks, and can choose the wrong order."], "caution": "The crystal's structure or ground state is in some doubt; see the notes after the results.", "structure": {"origin_choice": 2, "cell": {"a": 4.115, "c": 9.441}, "sites": [["Y", "2c", 0.25, 0.25, 0.2389], ["Co", "2a", 0.75, 0.25, 0], ["Co", "2c", 0.25, 0.25, 0.6267], ["Ga", "2b", 0.75, 0.25, 0.5], ["Ga", "2c", 0.25, 0.25, 0.8746]], "relaxed_in": "r²SCAN", "starting_structure": "a calculated one from the Alexandria database"}, "values": {"unscreened_plasma_energy_of_free_electrons_eV": 3.4, "least_unscreened_plasma_energy_over_polarisations_eV": 2.52, "polarisation_of_plasmon_and_onset": "across c", "lowest_plasmon_eV": 14.34, "interband_onset_eV": null, "reflectance_percent": {"450 nm": 47, "550 nm": 57, "633 nm": 59, "650 nm": 61}, "permittivity_at_633_nm": {"ε1": -6.6, "ε2": 16}, "interband_ε2": {"0.5 eV": 88, "0.75 eV": 48, "1 eV": 45, "1.25 eV": 37, "1.5 eV": 25, "2 eV": 15, "3 eV": 9.6, "5 eV": 6.2}, "plasmonic_quality_−ε1/ε2_at_633_nm": 0.42, "colour_CIELAB": {"L*": 80, "a*": -1, "b*": 8, "C*": 9}, "sunlight_absorbed_by_an_opaque_piece_percent": 38, "daylight_through_a_10_nm_film_percent": 31, "width_of_hyperbolic_range_eV": 0.0, "absorption_of_a_small_sphere_in_water_um2_per_um3": {"400 to 700 nm": 22, "700 to 1350 nm": 4.7}, "mean_interband_ε2_from_800_to_2500_nm": 45}, "ground_state": {"method": "r²SCAN", "program": "dft", "energy_above_hull_meV_per_atom": 146, "magnetic_order": "antiferromagnetic"}, "notes_on_the_results": {"notes": ["The free electrons' plasma energy is 3.40 eV (3.8 across c and 2.5 along c). The plasmon is given for light polarised across c, where the crystal conducts best. That polarisation's ε₁ first rises through zero at 3.84 eV, but with an ε₂ of 6.7 that is too damped to count as a plasmon. The lowest zero that is sharp, or has little loss, is the plasmon at 14.34 eV.", "Up to 8 eV, the mean ε₂ of the transitions between bands has a local peak of 7.8 at 6.8 eV. For light polarised across c, the ε₂ of the transitions between bands is already over 1 at 0.3 eV, the lowest energy that is looked at, so no onset is given. A clear window, in which it stays under 1 just above the plasmon, is looked for only where the plasmon lies under 5 eV.", "At 633 nm, depending on the polarisation, it reflects 58% across c and 63% along c, a contrast of 6 points by the unrounded values.", "The absorption of a small sphere of it in water has no strong, clear peak between 0.5 and 5 eV, but rises to 58 μm² per μm³ by 5 eV. The sphere's plasmon needs ε₁ near −3.5 and a small ε₂.", "From 4.23 eV to 5.36 eV, ε₁ is negative for one polarisation and positive for another, and that is the widest of several such stretches. But to count as hyperbolic it has to be larger in size than ε₂ in both, and no such range is 0.05 eV wide. Within that stretch it comes nearest at 4.52 eV, where ε is 1.3 + 6.9i across c and −2.0 + 8.0i along c.", "The remaining notes are on the crystal's structure and ground state.", "Another structure of this formula, one from OQMD in space group I4/mmm, lies 52 meV per atom below the crystal."]}, "run_times": {"this_property": ["r²SCAN single point with independent-particle optics (10 atoms, 576 k-points, 155 bands, k·p interpolation between the k-points, spin-polarised): 1.9 min on 16 vCPUs (Intel Xeon)."]}}